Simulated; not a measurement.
{"material": "AlN with Mg on 25% of the cation sites and V on 12.5% of the cation sites, stress-free", "wanted": "its permittivity, stiffness and piezoelectric constants", "series": ["AlN with 12 Mg on cation sites and 6 X on cation sites, in a cell of 48 formula units, stress-free: the element X changes", "AlN with 2n Mg on cation sites and n V on cation sites, in a cell of 48 formula units, stress-free: the number n changes", "AlN with 12 X on cation sites and 6 V on cation sites, in a cell of 48 formula units, stress-free: the element X changes"], "method": "Plane-wave PAW DFT in our DFT code, at 0 K, in a neutral periodic cell of 48 formula units, Al30Mg12V6N48, with a smooth cutoff centred at 570 eV (510 in HSE06). Structures were searched with the learned potential PET-MAD, and relaxed on the forces of r²SCAN+rVV10. The cations are in one fixed quasi-random arrangement. The cell's a and c are relaxed, and it keeps its hexagonal shape. Values in r²SCAN, PBEsol, LDA and HSE06 are each relaxed again in that functional, on its own lattice. Gaps are between the last filled and the first empty level on four k-points that include Γ, after a search for lower electronic states. Optical permittivities and Born charges are by perturbation theory, on k-points that our DFT code refines. The ions' harmonic response, the stiffness and the Berry phases are by finite differences on the k-point (¼, ¼, ¼), and in HSE06 on those four points.", "definitions": "Permittivities are relative and at fixed strain, stiffnesses are at fixed field, and piezoelectric constants are the proper ones. All are those of one domain, with no part from moving walls, hopping defects or a change of phase. Axis 3 is c, from a cation to the anion that it bonds along c, and the tensors are averaged about it. d33f = e33/C33 and e31f = e31 − e33·C13/C33 are a clamped film's, kt² = e33²/(e33² + ε₀·ε33·C33), and the sound speed is the longitudinal one at open circuit. The effective polar frequency is that at which one vibration with all the Born charges' strength would give the ions' part of the permittivity. The shifts are means along axis 3, for a field or a strain along it, and linearity is tested only there. Coordinations are Hoppe's effective ones.", "known_errors": ["Mean errors of r²SCAN+rVV10 against measurements at room temperature, with marks that were set beforehand: undoped wurtzites' stiffness, 5% on 15 values (mark 10%); undoped wurtzites' piezoelectric constants, 17% on 6 values (mark 20%); undoped wurtzites' static permittivity, 8% on 5 values (mark 15%); AlScN's stiffness, 5% on 14 values (mark 10%) and 8% on 6 changes with doping (mark 50%); AlScN's piezoelectric constants e, 10% on 11 values (mark 20%) and 22% on 2 changes with doping (mark 50%); AlScN's piezoelectric constants d, 13% on 7 values (mark 30%); d33 in wurtzite alloys other than AlScN, 57% on 4 values (mark 30%), which misses; their gain in d33, 37% on 6 changes with doping (mark 50%); AlN alloys' coupling, 36% on 7 values (mark 30%) and 65% on 2 changes with doping (mark 50%), which misses; AlN alloys' sound speed, 6% on 5 values (mark 7%) and 20% on 3 changes with doping (mark 50%); AlN alloys' static permittivity, 19% on 8 values (mark 20%); wurtzites' optical permittivity, 12% on 11 values (mark 10%) and 37% on 5 changes with doping (mark 50%), which misses.", "For AlN and its alloys alone, the sizes were off by these amounts: static permittivity −35 to +15% (9 values); constants e −13 to +24% (14 values); constants d −22 to +28% (9 values); coupling −4 to +94% (7 values); stiffness −16 to +14% (19 values); optical permittivity −6 to −3% (3 values).", "Most alloys' measured values are films' or resonators', and laboratories differ by up to about half, so that error may not all be the method's. Strained films, GaN's piezoelectric constants and hosts other than AlN, GaN and ZnO weren't checked against measurements.", "Against denser k-meshes, in three alloys, the semilocal permittivities, stiffnesses and e33 moved by 0.2% at most, and the shears' e by under 2%.", "In 8 polar cells VASP, along our DFT code's patterns of shifts, differed on average by 12.6% in the ions' part of ε33, 1.2% in e33 and 0.3% in C33.", "In 12 nitride alloys, the standard deviation between two or three quasi-random arrangements was 0 to 8% in e33, 1 to 12% in d33f and 0 to 5% in ε33."], "doubts": ["Some of these results are doubtful; see the notes after them."], "phases": {"wurtzite": {"static_permittivity_33": {"r²SCAN+rVV10": 12.76, "r²SCAN": 12.8, "PBEsol": 14.11, "LDA": 13.85, "HSE06": 12.38}, "static_permittivity_11": {"r²SCAN+rVV10": 10.02, "r²SCAN": 10.08, "PBEsol": 10.9, "LDA": 10.65, "HSE06": 9.86}, "optical_permittivity_33": {"r²SCAN+rVV10": 5.98, "r²SCAN": 5.93, "PBEsol": 6.78, "LDA": 6.79, "HSE06": 5.23}, "optical_permittivity_11": {"r²SCAN+rVV10": 5.31, "r²SCAN": 5.28, "PBEsol": 5.92, "LDA": 5.88, "HSE06": 4.86}, "e33_C_per_m2": {"r²SCAN+rVV10": 1.72, "r²SCAN": 1.64, "PBEsol": 1.84, "LDA": 1.97, "HSE06": 1.6}, "e31_C_per_m2": {"r²SCAN+rVV10": -0.54, "r²SCAN": -0.51, "PBEsol": -0.58, "LDA": -0.62, "HSE06": -0.5}, "e15_C_per_m2": {"r²SCAN+rVV10": -0.21, "r²SCAN": -0.19, "PBEsol": -0.23, "LDA": -0.25, "HSE06": -0.19}, "d33_pm_per_V": {"r²SCAN+rVV10": 10.3, "r²SCAN": 9.6, "PBEsol": 12.9, "LDA": 13.5, "HSE06": 9.5}, "d31_pm_per_V": {"r²SCAN+rVV10": -3.8, "r²SCAN": -3.5, "PBEsol": -4.8, "LDA": -5.0, "HSE06": -3.5}, "d15_pm_per_V": {"r²SCAN+rVV10": -2.2, "r²SCAN": -2.0, "PBEsol": -2.7, "LDA": -2.8, "HSE06": -2.0}, "d33f_pm_per_V": {"r²SCAN+rVV10": 6.88, "r²SCAN": 6.52, "PBEsol": 8.16, "LDA": 8.43, "HSE06": 6.39}, "e31f_C_per_m2": {"r²SCAN+rVV10": -1.31, "r²SCAN": -1.22, "PBEsol": -1.49, "LDA": -1.62, "HSE06": -1.2}, "thickness_coupling_kt2_percent": {"r²SCAN+rVV10": 9.5, "r²SCAN": 8.6, "PBEsol": 10.7, "LDA": 11.9, "HSE06": 8.5}, "C33_GPa": {"r²SCAN+rVV10": 250, "r²SCAN": 251, "PBEsol": 225, "LDA": 233, "HSE06": 251}, "C11_GPa": {"r²SCAN+rVV10": 317, "r²SCAN": 316, "PBEsol": 294, "LDA": 310, "HSE06": 317}, "C12_GPa": {"r²SCAN+rVV10": 129, "r²SCAN": 125, "PBEsol": 125, "LDA": 133, "HSE06": 127}, "C13_GPa": {"r²SCAN+rVV10": 112, "r²SCAN": 109, "PBEsol": 111, "LDA": 118, "HSE06": 111}, "C44_GPa": {"r²SCAN+rVV10": 94, "r²SCAN": 94, "PBEsol": 85, "LDA": 89, "HSE06": 95}, "sound_speed_along_c_km_per_s": {"r²SCAN+rVV10": 9.19, "r²SCAN": 9.18, "PBEsol": 8.81, "LDA": 8.91, "HSE06": 9.16}, "gap_eV": {"r²SCAN+rVV10": 0.54, "r²SCAN": 0.54, "PBEsol": 0.41, "LDA": 0.4, "HSE06": 1.57}, "lattice_constants_A": {"r²SCAN+rVV10": [3.179, 5.022], "r²SCAN": [3.183, 5.033], "PBEsol": [3.188, 5.025], "LDA": [3.162, 4.977], "HSE06": [3.179, 5.024]}, "what_explains_them_in_r²SCAN+rVV10": {"c_over_a": 1.58, "mean_u": 0.3846, "least_and_most_buckling_of_a_column_A": [0.41, 0.72], "volume_per_cation_site_A3": 21.98, "density_g_per_cm3": 3.272, "by_element": {"Al": {"coordination": 3.8, "bond_A": 1.89, "bader_charge_e": 2.49, "born_charge_11_33_e": [2.69, 2.78], "shift_against_N_pm_per_MV_per_cm": 0.29, "shift_against_N_pm_per_percent_of_strain": 1.01}, "V": {"coordination": 3.9, "bond_A": 1.821, "bader_charge_e": 2.0, "born_charge_11_33_e": [3.24, 3.89], "shift_against_N_pm_per_MV_per_cm": 0.2, "shift_against_N_pm_per_percent_of_strain": 1.13}, "Mg": {"coordination": 3.9, "bond_A": 2.029, "bader_charge_e": 1.69, "born_charge_11_33_e": [1.85, 2.09], "shift_against_N_pm_per_MV_per_cm": 0.29, "shift_against_N_pm_per_percent_of_strain": 1.44}, "N": {"coordination": 3.7, "bond_A": 1.903, "bader_charge_e": -2.23, "born_charge_11_33_e": [-2.55, -2.75]}}, "largest_shear_stress_that_the_held_shape_leaves_GPa": 0.3, "effective_polar_frequency_11_33_per_cm": [597, 531], "ions'_part_of_the_permittivity_33": {"linear": 6.78, "between fields of ±1 MV/cm": 6.76}, "with_the_ions_clamped": {"e33_C_per_m2": -0.55, "C33_GPa": 399}, "ions'_part_of_e33_C_per_m2": {"linear": 2.27, "between strains of ±0.5%": 2.26}}}}, "changes": {"from": "AlN, stress-free", "the wurtzite phase's static permittivity along c": {"r²SCAN+rVV10": 3.61, "r²SCAN": 3.63, "PBEsol": 4.32, "LDA": 4.32, "HSE06": 3.23, "methods_agree_on_the_sign": "yes"}, "the wurtzite phase's e33, in C/m²": {"r²SCAN+rVV10": 0.21, "r²SCAN": 0.18, "PBEsol": 0.25, "LDA": 0.33, "HSE06": 0.07, "methods_agree_on_the_sign": "yes"}, "the wurtzite phase's d33 with its plane clamped, in pm/V": {"r²SCAN+rVV10": 2.96, "r²SCAN": 2.71, "PBEsol": 3.68, "LDA": 4.0, "HSE06": 2.37, "methods_agree_on_the_sign": "yes"}, "the wurtzite phase's thickness coupling kt², in %": {"r²SCAN+rVV10": 2.7, "r²SCAN": 2.2, "PBEsol": 3.1, "LDA": 4.0, "HSE06": 1.4, "methods_agree_on_the_sign": "yes"}, "the wurtzite phase's C33, in GPa": {"r²SCAN+rVV10": -134, "r²SCAN": -133, "PBEsol": -129, "LDA": -138, "HSE06": -130, "methods_agree_on_the_sign": "yes"}}, "r²SCAN+rVV10_structure_of_the_wurtzite_phase": {"cell_A": [[9.537, 0.0, 0.0], [0.0, 11.013, 0.0], [0.0, 0.0, 10.045]], "fractional_positions": {"Al": "0.9973 0.0031 0.9912; 0.1629 0.2498 0.9918; 0.9928 0.9988 0.5019; 0.1687 0.2534 0.4998; 0.9955 0.1660 0.7517; 0.1606 0.4196 0.7563; 0.9997 0.6639 0.2500; 0.1705 0.9201 0.2472; 0.9983 0.4903 0.5029; 0.9892 0.6617 0.7500; 0.1617 0.9266 0.7588; 0.3373 0.1651 0.2585; 0.5039 0.4153 0.2544; 0.5013 0.2501 0.4941; 0.3340 0.4981 0.9958; 0.5066 0.7489 0.9895; 0.5029 0.9237 0.2597; 0.5031 0.9175 0.7567; 0.8295 0.2483 0.9901; 0.6629 0.1613 0.2552; 0.6664 0.0002 0.5020; 0.8298 0.2515 0.5020; 0.6702 0.1617 0.7532; 0.8316 0.4158 0.7528; 0.6660 0.5014 0.9945; 0.8259 0.9201 0.2547; 0.6741 0.4921 0.5039; 0.8326 0.7545 0.5006; 0.6717 0.6624 0.7553; 0.8330 0.9176 0.7541", "V": "0.0005 0.1618 0.2462; 0.1624 0.7524 0.4955; 0.3324 0.1663 0.7465; 0.3306 0.6703 0.2478; 0.3332 0.6679 0.7534; 0.6715 0.6660 0.2497", "Mg": "0.1617 0.4163 0.2517; 0.9984 0.5015 0.9996; 0.1608 0.7550 0.9912; 0.3368 0.9990 0.0001; 0.5048 0.2533 0.0006; 0.3375 0.0024 0.4955; 0.5051 0.4172 0.7574; 0.3330 0.4941 0.4984; 0.5057 0.7495 0.4986; 0.6682 0.0000 0.9984; 0.8387 0.4162 0.2488; 0.8382 0.7520 0.9919", "N": "0.9989 0.9991 0.1955; 0.1613 0.2307 0.1856; 0.0006 0.1631 0.4324; 0.1564 0.4108 0.4527; 0.0000 0.0033 0.6866; 0.1660 0.2487 0.6928; 0.9995 0.1705 0.9391; 0.1782 0.4101 0.9421; 0.0007 0.5124 0.1983; 0.1719 0.7508 0.2029; 0.0032 0.6704 0.4484; 0.1501 0.9061 0.4399; 0.9985 0.4977 0.6922; 0.1686 0.7566 0.6798; 0.0032 0.6656 0.9247; 0.1576 0.9279 0.9394; 0.3346 0.0004 0.2103; 0.5002 0.2503 0.2068; 0.3303 0.1797 0.4427; 0.5138 0.4147 0.4414; 0.3325 0.0031 0.7038; 0.4954 0.2359 0.6881; 0.3251 0.1737 0.9194; 0.4992 0.4289 0.9589; 0.3430 0.5163 0.1960; 0.4984 0.7490 0.1965; 0.3191 0.6743 0.4292; 0.5125 0.9185 0.4419; 0.3213 0.5166 0.7037; 0.4942 0.7420 0.7025; 0.3411 0.6630 0.9319; 0.5006 0.9043 0.9374; 0.6658 0.9996 0.2039; 0.8413 0.2305 0.1899; 0.6700 0.1663 0.4450; 0.8347 0.4122 0.4511; 0.6669 0.9970 0.6910; 0.8350 0.2478 0.6896; 0.6738 0.1707 0.9334; 0.8213 0.4105 0.9413; 0.6595 0.5145 0.1930; 0.8301 0.7506 0.2080; 0.6814 0.6572 0.4285; 0.8341 0.9172 0.4431; 0.6780 0.5059 0.6882; 0.8290 0.7520 0.6865; 0.6614 0.6620 0.9405; 0.8440 0.9241 0.9349"}}, "notes_on_the_results": {"doubts": ["In r²SCAN+rVV10, r²SCAN, PBEsol and LDA the wurtzite phase's gap is under 0.6 eV, where a functional's error in the gap can weigh heavily on the responses."]}, "run_times": ["one phase's search with PET-MAD, and its r²SCAN+rVV10 relaxations in our DFT code, 2 runs (96 atoms): 107 to 152 s each on 8 vCPUs (AMD EPYC).", "r²SCAN+rVV10 relaxations and responses to fields and strains, for 1 phase, in our DFT code (96 atoms): 3,672 s on 16 vCPUs (Intel Xeon).", "the phases relaxed again in r²SCAN, in our DFT code, with steps from PET-MAD (96 atoms): 80 s on 8 vCPUs (Intel Xeon).", "r²SCAN relaxations and responses to fields and strains, for 1 phase, in our DFT code (96 atoms): 527 s on 16 vCPUs (AMD EPYC).", "the phases relaxed again in PBEsol, in our DFT code, with steps from PET-MAD (96 atoms): 39 s on 8 vCPUs (AMD EPYC).", "PBEsol relaxations and responses to fields and strains, for 1 phase, in our DFT code (96 atoms): 1,109 s on 16 vCPUs (Intel Xeon).", "the phases relaxed again in LDA, in our DFT code, with steps from PET-MAD (96 atoms): 98 s on 8 vCPUs (Intel Xeon).", "LDA relaxations and responses to fields and strains, for 1 phase, in our DFT code (96 atoms): 335 s on 16 vCPUs (AMD EPYC).", "HSE06 relaxations and responses to fields and strains, for 1 phase, in our DFT code (96 atoms): 3,926 s on 16 vCPUs (AMD EPYC)."]}